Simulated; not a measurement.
{"formula": "RbTl2MoBr8", "space_group": "P2/m", "property": "band gap", "method": {"name": "HSE06, without phonons or spin–orbit coupling", "program": "dft", "known_error": "In our one test on a magnet of a 4d or 5d metal HSE06's gap was about 2 eV wider than the measured one, and in 44 magnetic insulators of 3d metals it missed by 0.7 eV on average."}, "notes": ["Whether the gap is direct is judged in the zone of the magnetic cell, which is twice as large as the crystal's primitive cell and folds its bands.", "Spin–orbit coupling, which is left out, may narrow or close this gap.", "In our tests on 202 insulators with thallium, it took 0.15 eV off the gap in the median, and up to 1.0.", "An atomic sphere holds only a third to three quarters of a 4d or 5d ion's spin.", "The remaining notes are on the crystal's structure and ground state.", "r²SCAN+U+rVV10 can choose the wrong magnetic order, or give one to a crystal that really has none."], "caution": "The crystal's structure or ground state is in some doubt; see the notes after the results.", "values": {"band_gap_eV": 0.49, "gap_type": "indirect", "least_direct_gap_eV": 0.57, "band_gap_with_spin_orbit_eV": null, "sizes_of_the_largest_moments_within_atomic_spheres_μB": {"Mo": 1.98, "Tl": 0.2, "Br": 0.1}}, "structure": {"cell": {"a": 6.363, "b": 9.264, "c": 7.188, "beta": 111.86}, "sites": [["Rb", "1a", 0, 0, 0], ["Tl", "2k", 0, 0.2481, 0.5], ["Mo", "1b", 0, 0.5, 0], ["Br", "2m", 0.2966, 0, 0.6901], ["Br", "2n", 0.2437, 0.5, 0.7814], ["Br", "4o", 0.2584, 0.3032, 0.2341]], "relaxed_in": "r²SCAN+U+rVV10 (U = 2.7 eV on Mo)", "starting_structure": "a calculated one from the Alexandria database"}, "ground_state": {"method": "r²SCAN+U+rVV10", "program": "dft", "energy_above_hull_meV_per_atom": 72, "band_gap_eV": 0.13, "band_gap_with_spin_orbit_eV": 0.13, "magnetic_order": "antiferromagnetic", "kind_of_order_is_decided_in_this_method": false}, "notes_on_the_results": {"notes": ["HSE06 with spin–orbit coupling isn't set up here for magnets. The change that the coupling makes in r²SCAN+U+rVV10 would leave a gap of 0.48 eV, but what it does to this partly filled shell there needn't hold in HSE06.", "The remaining notes are on the crystal's structure and ground state.", "The gap in r²SCAN+U+rVV10 may be too narrow, but a U on Mo or W can also open a gap in a crystal that is really a metal."]}, "run_times": {"this_property": ["HSE06 single point with band energies, 3 runs (24 atoms, 10 k-points, spin-polarised): from 51 s to 88 s (both of those: bands at 8 k-points) on 32 vCPUs (Intel Xeon), summing to 3.2 min.", "PBEsol+U single point, 6 runs (24 atoms, 6 k-points, spin-polarised): 21 to 29 s each on 4 vCPUs (Intel Xeon), summing to 2.5 min.", "PBEsol+U search for the lowest filling of the orbitals (24 atoms, 6 k-points, spin-polarised, light settings): 79 s on 4 vCPUs (Intel Xeon).", "Together these used 2.0 vCPU-hours."]}}